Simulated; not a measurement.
{"formula": "AlTiTaO6", "space_group": "P4_2nm", "property": "refractive index and optical absorption", "method": {"name": "r²SCAN by independent particles, moved to HSE06's gap, without excitons, local fields, phonons or spin–orbit coupling", "program": "dft", "known_error": "In our tests on 54 crystals with direct gaps over 1.2 eV, it missed the refractive index measured below the gap by 3% on average, while Abbe numbers were about a quarter too high, and absorption near the edge was often only half the measured."}, "notes": ["The onsets share the error of HSE06's gap. In our tests on 25 oxides of early transition metals to which it gave 2 to 4 eV, HSE06 missed the measured gap, mostly an edge of absorption, by 0.4 eV on average, and was usually too wide.", "The remaining notes are on the crystal's structure and ground state.", "The gap in r²SCAN is typically 20 to 30% too narrow, by our tests."], "values": {"refractive_index_at_long_wavelengths": 2.18, "electronic_permittivity": 4.75, "refractive_index_at_589_nm": 2.25, "refractive_index_at_589_nm_by_polarisation": {"across c": 2.2, "along c": 2.34}, "birefringence_at_long_wavelengths": 0.136, "birefringence_at_589_nm": 0.145, "abbe_number": 24, "onset_of_direct_absorption_at_1_per_μm_eV": 4.43, "onset_above_band_gap_eV": 0.76, "onset_of_direct_absorption_at_10_per_μm_eV": 4.65, "direct_absorption_at_589_nm_per_μm": 0, "efficiency_of_an_ideal_solar_cell_0.5_μm_thick_by_direct_absorption_percent": 0.0}, "structure": {"cell": {"a": 4.575, "c": 8.867}, "sites": [["Al", "2a", 0, 0, 0], ["Ti", "2a", 0, 0, 0.3311], ["Ta", "2a", 0, 0, 0.6661], ["O", "4c", 0.1918, 0.1918, 0.1624], ["O", "4c", 0.1955, 0.1955, 0.8379], ["O", "4c", 0.2008, 0.2008, 0.4988]], "relaxed_in": "r²SCAN", "starting_structure": "a calculated one from the Materials Project"}, "ground_state": {"method": "r²SCAN", "program": "dft", "energy_above_hull_meV_per_atom": 25, "magnetic_order": "none"}, "notes_on_the_results": {"notes": ["Every transition is moved up by 1.20 eV, which makes the least direct gap 3.67 eV, as in HSE06. That is also its band gap.", "The transition across r²SCAN's least direct gap, at Γ, is forbidden or nearly so: its Kane energy 2|p|²/m is under 0.01 eV. The first transition at that point whose mean Kane energy is 1 eV or more lies 1.47 eV higher.", "Direct absorption that is under 1 per μm, but can still matter in a thick piece, begins at the least direct gap of 3.67 eV.", "Some polarisation reaches 1 per μm at 4.36 eV, and at 4.49 eV all of them do, a spread of 0.12 eV. By axis, it is first reached at 4.36 eV across c and 4.49 eV along c.", "Up to 11 eV, the mean ε₂, smoothed, has peaks of 7.6 at 5.3 eV, 6.2 at 7.1 eV, 4.6 at 8.4 eV and 4.5 at 9.2 eV."]}, "run_times": {"this_property": ["HSE06 single point with band energies (18 atoms, 75 k-points, bands at 5 k-points): 28 s on 16 vCPUs (AMD EPYC).", "r²SCAN single point with independent-particle optics, 2 runs (18 atoms, 100 k-points): 18 s (1 k-point for the optics, 45 empty bands) and 3.8 min (65 empty bands) on 4 vCPUs (AMD EPYC).", "Together these used 24 vCPU-minutes."]}}